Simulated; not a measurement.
{"formula": "MnTaS4", "space_group": "C2/m", "property": "magnetic moments under pressure", "method": {"name": "r²SCAN+rVV10, from cells of slightly less and more volume with the shape and atoms relaxed, at 0 K", "program": "dft", "known_error": "In our tests of r²SCAN on three strongly magnetic metals, the net moment's fall with pressure was within 12% of the measured one in two of them, but three times too small in YFe₂, and in 29 crystals whose d ln m/d ln V was 1 or more, another meta-GGA found no magnetic order in half, and typically differed by a factor of two in the rest."}, "notes": ["Its molecules, chains or layers are only weakly bound to one another, so the modulus, and any slope per GPa, is rough.", "The values leave out spin–orbit coupling.", "The remaining notes are on the crystal's structure and ground state.", "Without a U, r²SCAN+rVV10 can turn an insulating sulfide or selenide with moments into a metal, as r²SCAN did GaV₄S₈ in our tests, though most such metals had no gap in HSE06 either.", "r²SCAN+rVV10 can give a metal moments that are too large, or that the real one lacks, and can choose the wrong order."], "values": {"log_moment_slope_with_log_volume": 0.31, "hydrostatic_bulk_modulus_GPa": 31.4}, "structure": {"cell": {"a": 12.972, "b": 3.45, "c": 5.933, "beta": 117.68}, "sites": [["Mn", "2a", 0, 0, 0], ["Ta", "2d", 0, 0.5, 0.5], ["S", "4i", 0.1234, 0, 0.4504], ["S", "4i", 0.3787, 0, 0.045]], "relaxed_in": "r²SCAN+rVV10", "starting_structure": "a calculated one from the Alexandria database"}, "ground_state": {"method": "r²SCAN+rVV10", "program": "dft", "energy_above_hull_meV_per_atom": 26, "magnetic_order": "ferromagnetic"}, "notes_on_the_results": {"notes": ["With 2% less and more volume (steps of 0.02 in ln V), and the shape and atoms relaxed, in the same magnetic order, the pressure changes by +0.69 and −0.56 GPa, which is a bulk modulus of 31.4 GPa. Each 1% of volume changes a by 0.59%, b by 0.15% and c by 0.15%, and the angles too.", "The integral of the spin density's size, which is 0.74 μB per atom, changes by −0.68% when squeezed and by +0.55% when stretched, so d ln m/d ln V is 0.31. The net moment changes by −0.021 and +0.015 μB per formula unit."]}, "run_times": {"this_property": ["r²SCAN+rVV10 relaxation in a fixed cell, 9 runs (6 atoms, 784 k-points, spin-polarised): from 18 s (2 steps) to 69 s (4 steps) on 16 vCPUs (Intel Xeon), summing to 5.9 min."]}}